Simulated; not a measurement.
{"formula": "AgCrTeO6", "space_group": "Cc", "property": "band gap", "method": {"name": "HSE06, without phonons or spin–orbit coupling, but for the values that name the coupling", "program": "dft", "known_error": "In our tests on 44 magnetic insulators of 3d metals, HSE06 missed the measured gap, mostly an edge of absorption, by 0.7 eV on average, and was usually too wide."}, "notes": ["HSE06's band edges were sought on its k-mesh, at points where the ground state's bands lie at or near their edges, and where its own levels pointed to a narrower gap. So a place that symmetry doesn't fix is usually taken from those bands, and is only rough.", "HSE06 can hold up moments and open a false gap in a compound that is really a metal, as many with one d electron or a mixed valence are.", "That is with the moments along c, and is only an estimate, since a magnet's band edges may be other states in the two methods.", "Coordinates of k are in the reciprocal axes of the conventional cell.", "The remaining notes are on the crystal's structure and ground state.", "r²SCAN can choose the wrong magnetic order, or give one to a crystal that really has none."], "values": {"band_gap_eV": 1.83, "gap_type": "indirect", "valence_top_at": "near k = (0.25, 0.75, 0.25)", "conduction_bottom_at": "near k = (0.25, 0.75, −0.25)", "least_direct_gap_eV": 1.87, "least_direct_gap_at": "near k = (0.25, 0.75, −0.25)", "band_gap_with_spin_orbit_eV": 1.83}, "structure": {"cell": {"a": 5.096, "b": 8.84, "c": 9.589, "beta": 93.42}, "sites": [["Ag", "4a", 0, 0.0018, 0], ["Cr", "4a", 0.0032, 0.3528, 0.2467], ["Te", "4a", 0.002, 0.3062, 0.7463], ["O", "4a", 0.1439, 0.4751, 0.8529], ["O", "4a", 0.1941, 0.1589, 0.8593], ["O", "4a", 0.1941, 0.2186, 0.354], ["O", "4a", 0.3037, 0.3389, 0.1313], ["O", "4a", 0.3068, 0.2781, 0.6369], ["O", "4a", 0.362, 0.0254, 0.1374]], "relaxed_in": "r²SCAN", "starting_structure": "a calculated one from the Open Quantum Materials Database"}, "ground_state": {"method": "r²SCAN", "program": "dft", "energy_above_hull_meV_per_atom": 59, "band_gap_eV": 0.31, "band_gap_with_spin_orbit_eV": 0.31, "magnetic_order": "antiferromagnetic"}, "notes_on_the_results": {"notes": ["Spin–orbit coupling doesn't change the gap in r²SCAN on this structure, and so is taken not to change HSE06's.", "The coupling changes the ground state's gap, and its direct gaps on average, by so little that the bands are taken not to be inverted by it.", "The remaining notes are on the crystal's structure and ground state.", "The crystal's relaxation began in space group P-31c with 18 atoms in the primitive cell, and didn't keep that symmetry."]}, "run_times": {"this_property": ["HSE06 single point with band energies (18 atoms, 32 k-points, bands at 5 k-points, spin-polarised): 1.8 min on 16 vCPUs (AMD EPYC)."]}}